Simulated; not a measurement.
{"formula": "Sc3Zn2Al4", "space_group": "C2/m", "property": "Bader charges", "method": {"name": "r²SCAN, with Bader's analysis of the density", "program": "our DFT code", "known_error": "In our tests on over 100 crystals, our DFT code's and VASP's mean charges of an element differed by 0.01 e in the median, and by about 0.3 e at most, in perchlorates, where our DFT code's match a calculation with all the electrons."}, "notes": ["Sites are numbered by element in the order of the structure's list, and are given only where an element's atoms differ by 0.05 e or more.", "A Bader charge is not an oxidation state: in a salt it's usually smaller, and in an alloy it also counts how the atoms share the space.", "Our own script averages the atoms' charges, and gives any maximum of the density on a bond between two like atoms of a non-metal or metalloid to those atoms.", "Electrons between the atoms, as in an electride, count as an atom's unless the density has a maximum there."], "structure": {"cell": {"a": 9.961, "b": 4.389, "c": 8.256, "beta": 116.92}, "sites": [["Sc", "2a", 0, 0, 0], ["Sc", "4i", 0.3338, 0, 0.334], ["Zn", "4i", 0.3886, 0, 0.7205], ["Al", "4i", 0.0527, 0, 0.3827], ["Al", "4i", 0.2746, 0, 0.9365]], "relaxed_in": "r²SCAN", "starting_structure": "a calculated one from the Alexandria database"}, "values": {"mean_charges_e": {"Sc": 1.4, "Zn": -1.58, "Al": -0.25}, "charges_of_unlike_sites_e": {"Al1": -0.09, "Al2": -0.41}, "mean_basin_volumes_Å3": {"Sc": 12.2, "Zn": 23.9, "Al": 19.1}}, "ground_state": {"method": "r²SCAN", "program": "our DFT code", "energy_above_hull_meV_per_atom": 12, "magnetic_order": "none"}, "run_times": {"this_property": ["Our DFT code, r²SCAN single point with Bader charges (9 atoms, 576 k-points): 11 s on 16 vCPUs (AMD EPYC)."]}}